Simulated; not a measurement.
{"formula": "CsRe(H3PO4)(HPO4)2", "space_group": "P-1", "property": "lattice thermal conductivity", "of": {"temperature_K": 600}, "method": {"name": "the phonons' Boltzmann equation with three-phonon, four-phonon and isotope scattering but none by spins, and wave-like tunnelling between branches, on forces from r²SCAN", "program": "The DFT code, phono3py 4.13 and FourPhonon 1.3, with our own scripts for the force constants", "known_error": "In our tests near 300 K, some in PBEsol, crystals that were too anharmonic for this method or had imaginary modes came out at 0.3 to 4 times the measured value."}, "notes": ["The crystal is taken as perfectly ordered, and any mixing of its elements on one kind of site, as in a solid solution, would usually lower the conductivity, and greatly if their masses differ widely.", "The forces are those of the antiferromagnetic state that was calculated, at 0 K. Heat that the spins carry is left out, and so is their scattering of phonons. That scattering would lower the lattice's part, above all where the spins are disordered. In our test at 300 K, MnF₂, MnO and MnTe, and NiO and Fe₂O₃ with a U, came out at 0.7 to 1.4 times their measured conductivities, but Cr₂O₃ at 3.4 times.", "Wavevectors q are in the reciprocal axes of the conventional cell.", "The values leave out spin–orbit coupling.", "The remaining notes are on the crystal's structure and ground state.", "The magnetic orders were compared without spin–orbit coupling, which is strong on Re, and can change which is lowest.", "r²SCAN can choose the wrong magnetic order, or give one to a crystal that really has none."], "caution": "Some of these results are doubtful; see the notes after them.", "values": {"conductivity_W_per_m_K": null}, "structure": {"cell": {"a": 8.675, "b": 8.668, "c": 8.818, "alpha": 116.86, "beta": 102.05, "gamma": 97.34}, "sites": [["Cs", "2i", 0.1541, 0.2617, 0.4301], ["Re", "2i", 0.0605, 0.5418, 0.1412], ["H", "2i", 0.2035, 0.9744, 0.9825], ["H", "2i", 0.301, 0.9729, 0.7346], ["H", "2i", 0.4303, 0.7391, 0.3204], ["H", "2i", 0.4339, 0.3041, 0.9391], ["H", "2i", 0.443, 0.701, 0.7773], ["P", "2i", 0.1748, 0.2283, 0.8898], ["P", "2i", 0.2628, 0.7433, 0.9987], ["P", "2i", 0.3734, 0.7436, 0.5461], ["O", "2i", 0.0323, 0.2417, 0.7608], ["O", "2i", 0.1221, 0.5996, 0.8296], ["O", "2i", 0.1648, 0.3345, 0.0824], ["O", "2i", 0.1738, 0.0362, 0.8384], ["O", "2i", 0.2006, 0.6379, 0.4353], ["O", "2i", 0.2175, 0.9273, 0.0686], ["O", "2i", 0.2654, 0.6966, 0.15], ["O", "2i", 0.3338, 0.3219, 0.875], ["O", "2i", 0.3857, 0.9437, 0.6705], ["O", "2i", 0.4227, 0.7504, 0.9587], ["O", "2i", 0.4584, 0.6625, 0.655], ["O", "2i", 0.5114, 0.2568, 0.5685]], "relaxed_in": "r²SCAN", "starting_structure": "a calculated one from the Open Quantum Materials Database"}, "ground_state": {"method": "r²SCAN", "program": "dft", "energy_above_hull_meV_per_atom": 0, "magnetic_order": "antiferromagnetic"}, "notes_on_the_results": {"notes": ["The conductivity isn't settled, since the calculation gives its phonons a mean width of 20.0% of their frequencies, counting none as over 100%, which is too wide for the method, whose limit is 8%. That width may be the method's error, since the crystal has stiff bonds, with phonons up to 3349 cm⁻¹, and where such bonds swing, as in a molecular ion, this method can overstate four-phonon scattering. Without four-phonon scattering, whose calculated rates are unsure once they are so high, the mean width would be 5.1%. The fitted force constants give no imaginary phonon.", "The solution itself came to 1.02 W/(m K), as a mean over directions. That and the figures below may be far off, and count as no values. In our tests, crystals that were too anharmonic mostly came out at 0.4 to 0.9 times their measured conductivities, but CuI at 4 times. The force constants were fitted to the forces in 142 randomly displaced supercells, with Born charges found by perturbation theory with PBEsol+U, on the crystal as relaxed in that, with a U of 2.5 eV on Re.", "By direction, the solution came to 1.08 W/(m K) along a, 1.02 along b and 1.20 along c, and its principal values are 0.70, 1.15 and 1.21. The lowest lies 27° from the normal to a and c. These values by direction aren't settled, since the mesh of phonons is too coarse for them.", "The heat capacity is 2.51 MJ/(m³ K). In displacements as large as classical thermal motion's, the cubic forces are 21% of the harmonic ones. The strongest bonds set that figure, which says little of a loosely held atom. Over all the modes, most of which carry little heat, the phonons' widths are on average 20.0% of their frequencies, and would be 5.1% without four-phonon scattering. Four-phonon collisions make 47% of the scattering of those that carry the heat.", "Half of the heat is carried by phonons below 30 cm⁻¹, and nine tenths below 387, in a spectrum that reaches 3349 and whose widest gap runs from 1297 to 2670. Half is carried by free paths of over 1.6 nm, in modes that hold 0.74% of the heat capacity. Half is carried by phonons that are faster than 1.5 km/s, and half by those that live longer than 1.4 ps. These medians follow whichever modes still carry the heat, so more scattering can raise them.", "By frequency, in steps of 100 cm⁻¹ from zero, the shares of the heat are 69, 12, 7, 3, 3 and 2%, with 5% above 600. By branch, counted from the lowest at each wavevector, the first 6 carry 15, 28, 16, 1, 1 and 1%, and the other 126 together 38%.", "These are the 8 modes with the largest shares of the heat on this mesh of 125 wavevectors, each with its number of equivalent wavevectors, its frequency, speed and lifetime, and their joint share: branch 3 at q = (0, 0, 1/5), ×2, 28 cm⁻¹, 2.9 km/s, 2.8 ps, 3.8%; branch 2 at q = (1/5, −1/5, 0), ×2, 20 cm⁻¹, 1.7 km/s, 6.1 ps, 3.0%; branch 2 at q = (1/5, 1/5, −1/5), ×2, 24 cm⁻¹, 2.5 km/s, 3.1 ps, 2.8%; branch 2 at q = (0, 1/5, −1/5), ×2, 18 cm⁻¹, 2.0 km/s, 4.1 ps, 2.8%; branch 2 at q = (1/5, 0, −1/5), ×2, 23 cm⁻¹, 2.2 km/s, 3.4 ps, 2.8%; branch 2 at q = (1/5, 0, 0), ×2, 14 cm⁻¹, 1.6 km/s, 5.9 ps, 2.6%; branch 1 at q = (0, 0, 1/5), ×2, 14 cm⁻¹, 1.9 km/s, 4.3 ps, 2.5%; branch 3 at q = (1/5, 0, 0), ×2, 25 cm⁻¹, 2.7 km/s, 2.1 ps, 2.5%. The modes nearest Γ also stand for the longer waves that the mesh misses, so their shares, and those of the lowest frequencies, depend on the mesh. The four-phonon rates are sampled at random, so the lifetime and share of a mode that is scattered mostly that way can be far off.", "It would be 17% higher without four-phonon scattering, the same with one isotope of each element, and the same by relaxation times. Tunnelling between modes gives 88% of it, or 0.90 W/(m K), which is left out of the shares of the heat above. Our own correction for the longest sound waves, which phono3py's mesh samples poorly, gives 2% of the conductivity. In grains of 100 nm, whose walls scatter every phonon, it is 1.02 W/(m K), or 100% as much. That includes 0.90 W/(m K) of tunnelling, which was calculated again with the walls' scattering added to the modes' widths. Of the heat in those grains, tunnelling aside, half is carried below 31 cm⁻¹ and nine tenths below 393, and the lowest three branches carry 57%. Tunnelling isn't calculated again for the mean values without four-phonon scattering and with one isotope of each element, but is held at 0.90 W/(m K).", "By the fitted force constants, the lowest optical mode at Γ is 38 cm⁻¹, with 83% of its kinetic energy on Cs and 12% on O; and the lowest mode of the waves that double the cell, at q = (1/2, 0, 0), is 19 cm⁻¹, moving the atoms mostly along b, with 34% of its kinetic energy on Cs, 31% on Re, 24% on O and 11% on P. Under 40 cm⁻¹ the fit can be off by tens of cm⁻¹, and can hide a weak instability. A mode can be low because its atoms are heavy, so these shares needn't show which atom is held most loosely.", "At 600 K its phonons are strongly damped. Heat then also shifts their frequencies, which is left out, and can change the value by a third or more. The widths and the four-phonon share may be too high, and the conductivity too low, since the crystal has stiff bonds, with phonons up to 3349 cm⁻¹, and where such bonds swing, as in a molecular ion, this method can overstate four-phonon scattering. Hydrogen's zero-point motion is large, and its effect on the force constants is left out. In our test, r²SCAN gave LiH 1.5 times its measured conductivity, and NaH 3 times a pressed pellet's.", "A separate calculation of its harmonic spectrum, by frozen waves, found no imaginary mode at its own wavevectors.", "The remaining notes are on the crystal's structure and ground state.", "Without a U, the gap in r²SCAN of a compound with moments on an open d shell can be several times too narrow."]}, "run_times": {"this_property": ["Drawing of randomly displaced supercells: 9 s on 4 vCPUs (AMD EPYC).", "r²SCAN single point, 146 runs (spin-polarised): from 13 s (132 atoms, 4 k-points) to 8.8 min (220 atoms, 12 k-points) on 16 vCPUs, summing to 2.5 h.", "PBEsol+U single point, 3 runs (44 atoms, spin-polarised): from 26 s (3×3×3 k-mesh) to 85 s (96 k-points) on 16 vCPUs (Intel Xeon), summing to 2.4 min.", "PBEsol+U search for the lowest filling of the orbitals (44 atoms, 8 k-points, spin-polarised, light settings): 2.0 min on 4 vCPUs (Intel Xeon).", "PBEsol+U relaxation (44 atoms, 3×3×3 k-mesh, spin-polarised, 12 steps): 87 s on 16 vCPUs (Intel Xeon).", "PBEsol+U single point with band energies, 2 runs (44 atoms, 96 k-points, spin-polarised): 70 s (bands at 97 k-points) and 1.9 min (bands at 37 k-points) on 16 vCPUs.", "PBEsol+U DFPT permittivity and Born charges with their ground state (44 atoms, 36 k-points, further k-points of its own for the field's response, spin-polarised): 2.6 min on 16 vCPUs (Intel Xeon).", "phono3py and FourPhonon, phonon Boltzmann transport with three-phonon scattering and randomly sampled four-phonon processes, after a fit of force constants to given forces (44 atoms, 125 three-phonon q-points): 69 min on 16 vCPUs (Intel Xeon).", "Together these used 62 vCPU-hours."]}}